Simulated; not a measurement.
{"formula": "CdS", "space_group": "P6_3mc", "property": "barrier to an ion's migration", "of": {"ion": "Cd", "charge": 2, "mechanism": "vacancy", "path": "the easiest"}, "method": {"name": "r²SCAN+rVV10 in a supercell, on paths from nudged elastic bands in the learned potential PET-MAD", "program": "The DFT code, with UPET 0.3.1 and ASE 3.30 for the paths", "known_error": "For doubly charged ions in crystals without moments we have compared only four barriers with measurements, which plain r²SCAN missed by 0.1 to 0.3 eV, three of them too low."}, "notes": ["The barrier is the least energy, above the lowest form of one isolated vacancy, at which the hops that were found join into an endless path. The energy to make the vacancy, its binding to other defects, and zero-point motion are left out.", "The supercell has 48 atoms and repeats every 10.7 Å, with the crystal's lattice held. The vacancy is made by removing Cd²⁺, against a uniform background charge, so no polaron goes with it.", "The potential's own values and the size corrections come from structures that the learned potential PET-MAD relaxed and DFT didn't. The potential was trained on r²SCAN, and has no notion of charge.", "Each energy has its own size correction, for the strain between the defect and its periodic copies, which the potential finds in a cell of 192 atoms. By a sum over point charges, the charge's interaction with its copies makes the barrier too high by about 0.6 eV divided by the static permittivity, which wasn't calculated.", "The limiting hop is that of DFT's path, and needn't be the one that sets the potential's own barrier.", "Fixed settings of the search for hops, unless a run says otherwise: BFGS relaxes the defect's forms to 0.015 eV/Å or for 150 steps, whichever comes first. A band starts with 5 to 9 images between its ends, and has springs of 1 eV/Å² and the improved tangent. FIRE moves it to 0.3 eV/Å or for 25 steps, and then, with its top image climbing and looser limits for the others, to 0.04 eV/Å or for 80 steps. A band that passes a resting place is split there. A top image that hasn't settled is then moved on its own, by BFGS. A hop is given up if its ends relax to other places, if over 0.12 eV/Å is left on its top image, or if an atom jumps over 2.2 Å between images. In a larger cell BFGS relaxes each form and saddle to 0.01 eV/Å or for 110 steps, with a saddle kept from moving along its band. Any band still running 120 minutes into the search is stopped, and so is any relaxation at 180 minutes.", "Fixed settings of DFT's correction of a hop: it takes up to 10 quasi-Newton steps, which start from the potential's force constants and move no atom over 0.2 Å. They end once the next is predicted to change the energy by under 0.02 eV, or 0.06 after the last that is allowed, and that change is added. A saddle whose first forces reach 0.15 eV/Å (rms) is also tested by a step off it.", "The remaining notes are on the crystal's structure and ground state.", "The gap in r²SCAN+rVV10 is typically 20 to 30% too narrow, by our tests."], "caution": "Some of these results are doubtful; see the notes after them.", "values": {"barrier_eV": 0.78, "path_crosses_the_crystal": "in the ab plane", "hops_calculated_in_DFT": [{"between": "two Cd sites", "length_Å": 4.15, "direction": "along a", "saddle_above_the_lowest_form_eV": 0.78}, {"between": "two Cd sites", "length_Å": 4.13, "saddle_above_the_lowest_form_eV": 0.79}], "neighbours_of_the_moving_ion": {"at_the_limiting_saddle": "4 S at 2.43 to 2.78 Å, 1 more S at 2.84 Å and 2 Cd at 3.35 to 3.58 Å", "nearest_other_atom_there": "S at 3.74 Å", "nearest_S_there_had_they_not_moved": "2.17 to 3.02 Å", "nearest_S_when_it_is_on_its_lattice_site": "4 at 2.53 Å"}, "size_correction_in_the_barrier_eV": -0.03, "by_the_learned_potential_alone": {"barrier_eV": 0.82, "energies_along_the_limiting_hop_without_size_correction_eV": [0.0, 0.14, 0.48, 0.8, 0.88, 0.76, 0.46, 0.12, 0.0], "limiting_hop_bows_by_Å": 0.8}}, "structure": {"cell": {"a": 4.146, "c": 6.731}, "sites": [["Cd", "2b", "1/3", "2/3", 0], ["S", "2b", "1/3", "2/3", 0.3773]], "relaxed_in": "r²SCAN+rVV10", "starting_structure": "a measured one from the Crystallography Open Database"}, "ground_state": {"method": "r²SCAN+rVV10", "program": "dft", "energy_above_hull_meV_per_atom": 0, "magnetic_order": "none"}, "notes_on_the_results": {"notes": ["For the vacancy, DFT's energy is that of a structure which the potential relaxed and DFT didn't, since DFT's forces on it were already small.", "On the potential's vacancy and saddle, r²SCAN+rVV10 found forces of 0.07 eV/Å (rms). Relaxing the saddle in r²SCAN+rVV10 moved atoms by up to 0.06 Å. That took 1 step for the saddle.", "Joining hops into one network in all three directions takes 0.79 eV, by a calculation that rests partly on structures which only the potential relaxed.", "In the supercell the potential has 0.95 eV for the saddle that limits its own easiest path, and on the same structures, with no atom moved, a second potential, PET-OMat, has 0.95 eV.", "The search follows a limited number of forms and hops, and can miss a lower path. Of 3 candidate hops, 2 were followed to a saddle."]}, "run_times": {"this_property": ["The learned potential PET-MAD, relaxations and nudged elastic bands for a vacancy's hops (47 atoms, at least 2 paths, minima and saddles relaxed again with 191 atoms): 74 s on 16 vCPUs (AMD EPYC).", "The learned potential PET-MAD, finite-difference Hessian to precondition DFT's steps, 3 runs (47 atoms): 36 to 38 s each on 4 vCPUs (AMD EPYC), summing to 1.9 min.", "r²SCAN+rVV10 single point, 5 runs (47 atoms, 1 k-point, charged cell): 66 s to 1.9 min each on 4 vCPUs, summing to 7.3 min.", "Together these used 56 vCPU-minutes."]}}